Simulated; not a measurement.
{"formula": "Ba4EuPt3O12", "space_group": "C2/m", "property": "plasma frequency and Fermi velocity", "method": {"name": "r²SCAN", "program": "The DFT code and BoltzTraP2 26.3.1", "known_error": "In our tests on 28 metals, its plasma frequencies missed the measured ones by 13% in the median and were mostly too high, most of all in the magnets Fe and FeSn, at 1.7 and 2.6 times the measured."}, "notes": ["BoltzTraP2 interpolated the bands from 1398 irreducible k-points. The sums over the Fermi surface are at 300 K, without spin–orbit coupling. The plasma frequency is Drude's, unscreened. All electrons are taken to have one mean free path λ, which isn't calculated. Correlations that make electrons heavier are left out.", "r²SCAN puts europium's filled 4f states too high, so the real crystal may be a semiconductor, with no Fermi surface.", "These are the figures of the magnetic order that is given, and can change much with that order.", "The remaining notes are on the crystal's structure and ground state.", "r²SCAN can make the volume of a compound of divalent Eu 5% too small. It also binds trivalent Eu too weakly, by about 0.6 eV for each Eu atom beyond its usual error, in our test against measurement.", "r²SCAN can choose the wrong magnetic order in a metal."], "caution": "The crystal's structure or ground state is in some doubt; see the notes after the results.", "values": {"plasma_frequency_eV": 0.59, "rms_fermi_velocity_1e5_m_per_s": 0.88, "resistivity_times_mean_free_path_1e-16_ohm_m2": 132, "lowest_plasma_frequency_eV": 0.51, "highest_plasma_frequency_eV": 0.66, "resistivity_times_mean_free_path_along_best_axis_1e-16_ohm_m2": 117, "resistivity_times_mean_free_path_along_worst_axis_1e-16_ohm_m2": 171, "spin_polarisation_of_current_percent": 99}, "structure": {"cell": {"a": 10.256, "b": 5.861, "c": 11.094, "beta": 113.63}, "sites": [["Ba", "4i", 0.1321, 0, 0.376], ["Ba", "4i", 0.2717, 0, 0.8581], ["Eu", "2a", 0, 0, 0], ["Pt", "2d", 0, 0.5, 0.5], ["Pt", "4i", 0.4337, 0, 0.2334], ["O", "4i", 0.241, 0, 0.093], ["O", "4i", 0.3762, 0, 0.6041], ["O", "8j", 0.0015, 0.2593, 0.8543], ["O", "8j", 0.1113, 0.2775, 0.6463]], "relaxed_in": "r²SCAN", "starting_structure": "a guess, made by putting other elements into another crystal's structure, and relaxing or resizing it with learned potentials"}, "ground_state": {"method": "r²SCAN", "program": "dft", "energy_above_hull_meV_per_atom": 3, "magnetic_order": "ferromagnetic"}, "notes_on_the_results": {"notes": ["The plasma frequency is 0.66 eV at 16° from a, 0.61 along b and 0.51 at 16° from the normal to the ab plane, with a root mean square of 0.59.", "The resistivity times λ is 117 × 10⁻¹⁶ Ω m² at 13° from [10−1], 119 along b and 171 at 8° from [101], with a harmonic mean of 132.", "The mean plasma frequency is 0.59 eV for the majority spin and 0.04 eV for the minority spin, which add in squares. In these sums the two spins have 0.27 and 0.00 states per eV and atom. With one relaxation time, the current's spin polarisation is 99%, in favour of the majority spin.", "The remaining notes are on the crystal's structure and ground state.", "Its Eu has a moment of about 6 μB, which marks it as trivalent, or nearly so. The real trivalent ion has no moment in its ground state, since its orbital moment, which is left out here, cancels its spin. r²SCAN also puts its one empty majority-spin 4f level at or just above the Fermi level, which closes any real gap or makes it far too narrow.", "The ground state's Fermi level lies about 0.4 eV below a gap of about 2.1 eV, with 2 holes between them for every 20 atoms. r²SCAN puts europium's filled 4f states too high, which often closes a gap, and then makes its magnetic order unreliable. In that functional the crystal's electrons nearly fill whole bands, so the real one may well be a semiconductor."]}, "run_times": {"this_property": ["r²SCAN single point with band energies, 10 runs (20 atoms, 576 k-points, spin-polarised): from 70 s (bands at 259 k-points) to 4.3 min (bands at 320 k-points) on 16 vCPUs, summing to 23 min.", "BoltzTraP2, band interpolation and Boltzmann transport, 4 runs (20 atoms): from 4 s (11 bands, 69 irreducible k-points) to 13 s (12 bands, 1,398 irreducible k-points) on 4 vCPUs (AMD EPYC), summing to 26 s.", "Together these used 6.3 vCPU-hours."]}}